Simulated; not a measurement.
{"formula": "Cu3ScO6", "space_group": "Cmmm", "property": "infrared spectrum", "method": {"name": "r²SCAN, from the harmonic vibrations at Γ and the Born charges, with those charges from Berry phases, and with the electronic permittivity in HSE06", "program": "dft", "known_error": "In our tests of r²SCAN on 200 measured infrared and Raman lines of 41 crystals, half of the frequencies were within 1.6% and nine in ten within 7%, soft ones worst, but no intensity was compared with a measurement; none of those tests was on a magnet."}, "notes": ["In our tests HSE06's electronic permittivity was 5% below the measured one in MnO, and 7 to 25% below PBEsol+U's in four oxides.", "By symmetry, the optical modes are 3Ag + 3B1g + B2g + 2B3g, seen in Raman spectra alone; 4B1u + 6B2u + 6B3u, seen in infrared spectra alone; and 2Au, seen in neither.", "Only a few kinds of bond are examined in naming a mode's motion, so it may also stretch others.", "The lines are at their harmonic, transverse frequencies. Stability away from Γ wasn't calculated. Intensities are areas, averaged over directions and for a mole of the formula as it's written. A relative one has the largest as 100, and is null where symmetry forbids the line. Brackets give the direction of the field that is absorbed. Only the main shares of the kinetic energy are given.", "The remaining notes are on the crystal's structure and ground state.", "r²SCAN can choose the wrong magnetic order, or give one to a crystal that really has none."], "caution": "Some of these results are doubtful; see the notes after them.", "structure": {"cell": {"a": 6.753, "b": 9.57, "c": 3.137}, "sites": [["Cu", "2a", 0, 0, 0], ["Cu", "4f", 0.25, 0.25, 0.5], ["Sc", "2b", 0.5, 0, 0], ["O", "4j", 0, 0.3525, 0.5], ["O", "8p", 0.1984, 0.1263, 0]], "relaxed_in": "r²SCAN", "starting_structure": "a calculated one from the Alexandria database"}, "values": {"infrared_active_lines": 16, "strongest_line_cm-1": 410, "its_intensity_km_per_mol": 1115, "total_intensity_km_per_mol": 5622, "highest_polar_longitudinal_frequency_cm-1": 701, "lines": [{"frequency_cm-1": 121, "symmetry": "B3u (∥ a)", "relative_intensity": 20, "raman_active": false, "kinetic_energy": "Sc 76%, Cu 22%"}, {"frequency_cm-1": 143, "symmetry": "Au", "relative_intensity": null, "raman_active": false, "kinetic_energy": "Cu 77%, O 23%"}, {"frequency_cm-1": 165, "symmetry": "B2u (∥ b)", "relative_intensity": 13, "raman_active": false, "kinetic_energy": "Cu 50%, Sc 34%, O 16%"}, {"frequency_cm-1": 185, "symmetry": "B1u (∥ c)", "relative_intensity": 18, "raman_active": false, "kinetic_energy": "Cu 78%, Sc 17%"}, {"frequency_cm-1": 211, "symmetry": "B1u (∥ c)", "relative_intensity": 0, "raman_active": false, "kinetic_energy": "Sc 51%, Cu 41%"}, {"frequency_cm-1": 233, "symmetry": "B3u (∥ a)", "relative_intensity": 0, "raman_active": false, "kinetic_energy": "Cu 86%"}, {"frequency_cm-1": 267, "symmetry": "B1g", "relative_intensity": null, "raman_active": true, "kinetic_energy": "O 100%"}, {"frequency_cm-1": 283, "symmetry": "B2u (∥ b)", "relative_intensity": 2, "raman_active": false, "kinetic_energy": "Cu 72%, O 24%"}, {"frequency_cm-1": 289, "symmetry": "B3u (∥ a)", "relative_intensity": 6, "raman_active": false, "kinetic_energy": "Cu 77%, O 18%"}, {"frequency_cm-1": 299, "symmetry": "B3g", "relative_intensity": null, "raman_active": true, "kinetic_energy": "O 100%", "motion": "stretches Cu–O"}, {"frequency_cm-1": 339, "symmetry": "B2u (∥ b)", "relative_intensity": 3, "raman_active": false, "kinetic_energy": "Cu 53%, Sc 37%"}, {"frequency_cm-1": 344, "symmetry": "B2g", "relative_intensity": null, "raman_active": true, "kinetic_energy": "O 100%", "motion": "stretches Cu–O"}, {"frequency_cm-1": 401, "symmetry": "Ag", "relative_intensity": null, "raman_active": true, "kinetic_energy": "O 100%"}, {"frequency_cm-1": 410, "symmetry": "B1u (∥ c)", "relative_intensity": 100, "raman_active": false, "kinetic_energy": "O 76%, Sc 18%"}, {"frequency_cm-1": 416, "symmetry": "B2u (∥ b)", "relative_intensity": 1, "raman_active": false, "kinetic_energy": "O 66%, Cu 31%"}, {"frequency_cm-1": 432, "symmetry": "Au", "relative_intensity": null, "raman_active": false, "kinetic_energy": "O 77%, Cu 23%", "motion": "stretches Cu–O"}, {"frequency_cm-1": 432, "symmetry": "B3g", "relative_intensity": null, "raman_active": true, "kinetic_energy": "O 100%"}, {"frequency_cm-1": 434, "symmetry": "B3u (∥ a)", "relative_intensity": 38, "raman_active": false, "kinetic_energy": "O 72%, Cu 28%"}, {"frequency_cm-1": 450, "symmetry": "B2u (∥ b)", "relative_intensity": 70, "raman_active": false, "kinetic_energy": "O 78%"}, {"frequency_cm-1": 484, "symmetry": "B1g", "relative_intensity": null, "raman_active": true, "kinetic_energy": "O 100%", "motion": "stretches Cu–O"}, {"frequency_cm-1": 492, "symmetry": "B1u (∥ c)", "relative_intensity": 18, "raman_active": false, "kinetic_energy": "O 83%, Cu 17%", "motion": "stretches Cu–O"}, {"frequency_cm-1": 546, "symmetry": "Ag", "relative_intensity": null, "raman_active": true, "kinetic_energy": "O 100%"}, {"frequency_cm-1": 547, "symmetry": "B3u (∥ a)", "relative_intensity": 90, "raman_active": false, "kinetic_energy": "O 91%", "motion": "stretches Cu–O"}, {"frequency_cm-1": 649, "symmetry": "B1g", "relative_intensity": null, "raman_active": true, "kinetic_energy": "O 100%", "motion": "stretches Cu–O"}, {"frequency_cm-1": 657, "symmetry": "B2u (∥ b)", "relative_intensity": 90, "raman_active": false, "kinetic_energy": "O 77%, Cu 23%", "motion": "stretches Cu–O"}, {"frequency_cm-1": 677, "symmetry": "B3u (∥ a)", "relative_intensity": 33, "raman_active": false, "kinetic_energy": "O 79%, Cu 21%", "motion": "stretches Cu–O"}, {"frequency_cm-1": 686, "symmetry": "Ag", "relative_intensity": null, "raman_active": true, "kinetic_energy": "O 100%", "motion": "stretches Cu–O"}]}, "ground_state": {"method": "r²SCAN", "program": "dft", "energy_above_hull_meV_per_atom": 51, "magnetic_order": "antiferromagnetic"}, "notes_on_the_results": {"notes": ["The second strongest line, at 657 cm⁻¹, is 90% as strong as the strongest, so a small error could make them change places.", "The Born charges, as means over directions and each element's atoms, are 2.11 for Cu, 3.82 for Sc and −1.69 for O. A line's dipole needn't follow from the mean Born charges, since their principal values run from −1.52 to 3.49 for Cu and from −2.59 to −0.71 for O.", "The remaining notes are on the crystal's structure and ground state.", "Without a U, the gap in r²SCAN of a compound with moments on an open d shell can be several times too narrow."]}, "run_times": {"this_property": ["r²SCAN finite-difference Γ-point phonons with their ground state (20 atoms, 192 k-points, spin-polarised): 23 min on 16 vCPUs (AMD EPYC).", "r²SCAN single point with Berry-phase polarisation, 14 runs (20 atoms, 6×6×6 k-mesh, spin-polarised): 90 s to 5.0 min each on 16 vCPUs (AMD EPYC), summing to 42 min.", "HSE06 single point (20 atoms, 48 k-points, spin-polarised): 38 s on 16 vCPUs (AMD EPYC).", "HSE06 DFPT permittivity and Born charges with their ground state (20 atoms, 48 k-points, 4×4×4 k-mesh for the field's response in a reduced basis, 2×2×2 k-mesh for the exact exchange in that response, spin-polarised): 1.9 h on 32 vCPUs (AMD EPYC).", "Together these used 80 vCPU-hours."]}}